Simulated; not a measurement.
{"formula": "C28H38Cl2Cu2N2P2PtS2", "space_group": "P-1", "property": "effective masses", "method": {"name": "r²SCAN+rVV10 without spin–orbit coupling or phonons, as the bare bands' conductivity masses, averaged over each edge's carriers at 300 K", "program": "The DFT code and BoltzTraP2 26.3.1", "known_error": "We have no test on the edges of a gap that may lie between d levels, whose masses depend strongly on the functional."}, "notes": ["A carrier's mass is the harmonic mean over directions.", "The distance to the next band is the least at one k-point, among the states within 0.1 eV of the edge.", "Spin–orbit coupling on its heavy atoms can change the masses markedly.", "Coordinates of k are in the reciprocal axes of the conventional cell.", "The remaining notes are on the crystal's structure and ground state.", "r²SCAN binds monovalent Cu in halides too weakly against divalent Cu and the metal, by 0.3 to 0.5 eV for each Cu atom in our tests against measurement. So it makes the real CuCl, CuBr and CuI unstable, and halides with less Cu too stable.", "r²SCAN+rVV10 puts Cu's and Ag's filled d levels too high, so such a compound's gap is typically 0.6 to 1.1 eV too narrow, and can close."], "structure": {"cell": {"a": 9.071, "b": 9.464, "c": 9.82, "alpha": 102.41, "beta": 95.78, "gamma": 89.68}, "sites": [["N", "2i", 0.0304, 0.7204, 0.5352], ["H", "2i", 0.0287, 0.3588, 0.929], ["H", "2i", 0.0316, 0.6067, 0.8124], ["H", "2i", 0.0841, 0.6521, 0.2339], ["H", "2i", 0.1173, 0.1603, 0.6348], ["H", "2i", 0.1526, -0.0129, 0.6735], ["H", "2i", 0.1677, 0.0701, 0.3632], ["H", "2i", 0.1649, 0.6802, 0.0841], ["H", "2i", 0.1429, 0.486, 0.7016], ["H", "2i", 0.1771, 0.8959, 0.4065], ["H", "2i", 0.2179, 0.6561, 0.8014], ["H", "2i", 0.2296, 0.1438, 0.7916], ["H", "2i", 0.2228, 0.3694, 0.3982], ["H", "2i", 0.2842, 0.9355, 0.2765], ["H", "2i", 0.3403, 0.5923, 0.5383], ["H", "2i", 0.3327, 0.84, 0.6064], ["H", "2i", 0.4116, 0.4417, 0.036], ["H", "2i", 0.475, 0.329, 0.8249], ["H", "2i", 0.4877, 0.7568, 0.6836], ["H", "2i", 0.4935, 0.9442, 0.6824], ["Pt", "1a", 0, 0, 0], ["Cu", "2i", 0.3603, 0.0888, 0.0412], ["C", "2i", 0.0656, 0.6959, 0.1394], ["C", "2i", 0.0692, 0.6671, 0.6277], ["C", "2i", 0.1188, 0.5996, 0.7424], ["C", "2i", 0.1335, 0.1006, 0.7185], ["C", "2i", 0.1556, 0.1489, 0.0833], ["C", "2i", 0.1792, 0.9545, 0.3223], ["C", "2i", 0.2438, 0.2547, 0.1281], ["C", "2i", 0.2874, 0.436, 0.3486], ["C", "2i", 0.307, 0.3899, 0.2062], ["C", "2i", 0.3542, 0.5625, 0.4278], ["C", "2i", 0.3956, 0.4761, 0.1459], ["C", "2i", 0.4416, 0.648, 0.367], ["C", "2i", 0.4532, 0.8381, 0.6241], ["C", "2i", 0.4607, 0.6034, 0.2243], ["P", "2i", 0.0299, 0.888, 0.188], ["S", "2i", 0.4674, 0.1924, 0.54], ["Cl", "2i", 0.3998, 0.8472, 0.9771]], "relaxed_in": "r²SCAN+rVV10", "starting_structure": "a measured one from the Crystallography Open Database"}, "values": {"electron_mass_mₑ": 2.9, "electron_masses_by_direction_mₑ": {"at 3° from a": 1.4, "at 3° from the normal to the ac plane": 3.3, "at 5° from c": 22}, "electron_density_of_states_mass_mₑ": 3.9, "effective_density_of_conduction_states_at_300_K_per_cm3": 1.9e+20, "conduction_bottom_at": "near k = (0.03, −0.41, 0.05)", "distance_to_the_next_conduction_band_eV": 0.42, "hole_mass_mₑ": 2.8, "hole_masses_by_direction_mₑ": {"at 17° from [111]": 1.4, "at 19° from [1−10]": 3.0, "at 18° from c": 43}, "hole_density_of_states_mass_mₑ": 4.1, "effective_density_of_valence_states_at_300_K_per_cm3": 2.1e+20, "valence_top_at": "zone-boundary point k = (0.5, 0, 0)", "distance_to_the_next_valence_band_eV": 0.06}, "ground_state": {"method": "r²SCAN+rVV10", "program": "dft", "energy_above_hull_meV_per_atom": 208, "magnetic_order": "none"}, "notes_on_the_results": {"notes": ["The remaining notes are on the crystal's structure and ground state.", "Its volume ends 5% smaller than in the measured structure from which it began. The calculation leaves out thermal and zero-point expansion."]}, "run_times": {"this_property": ["r²SCAN+rVV10 single point with band energies, 6 runs (77 atoms, 18 k-points): from 15 s (bands at 1 k-point) to 1.9 min (bands at 320 k-points) on 16 vCPUs (AMD EPYC), summing to 6.9 min.", "BoltzTraP2, band interpolation and Boltzmann transport (77 atoms, 6 bands, 558 irreducible k-points): 3 s on 4 vCPUs (AMD EPYC).", "Together these used 1.8 vCPU-hours."]}}